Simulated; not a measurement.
{"formula": "BaMnFeF7", "space_group": "P2_1/c", "property": "surface energy and band edges", "of": {"face": "(0 1 0)", "termination": "F, with F at 0.12 Å and Mn at 0.50 Å beneath it as cut"}, "method": {"name": "r²SCAN+U (U = 1.7 eV on Mn and 2.5 eV on Fe) on a slab, with HSE06 for the band edges that are marked so", "program": "dft", "known_error": "Magnets with a gap are untested, and on ten faces of other crystals ionisation energies were on average 0.8 eV too low in r²SCAN and 0.4 eV off in HSE06, and up to 1.7 and 1.1 too low. No slab in those tests had a U."}, "notes": ["The slab was started in the crystal's magnetic order, and no other was tried at the face.", "The moments are sizes, for each element's outermost atoms, however deep those lie. Each is within a sphere whose radius is about 0.4 of its atom's shortest bond, so a change in that bond at the face changes the value by that alone.", "With a U, the d or f electrons at a face may have several states, and no other was sought.", "The slab is bare and stoichiometric. A learned potential (PET-OMat) chose its cut and starting positions, from which r²SCAN+U relaxed it, with its middle held. A reconstruction may have been missed.", "The remaining notes are on the crystal's structure and ground state.", "In our tests on five chlorides and bromides, the gap in r²SCAN with a U was up to 1.5 eV too narrow. We have tested no fluoride, whose gap may be several eV too narrow.", "r²SCAN+U can choose the wrong magnetic order, or give one to a crystal that really has none."], "caution": "Some of these results are doubtful; see the notes after them.", "structure": {"cell": {"a": 5.513, "b": 10.99, "c": 9.16, "beta": 94.55}, "sites": [["Ba", "4e", 0.2277, 0.1678, 0.0411], ["Mn", "4e", 0.188, 0.5642, 0.1197], ["Fe", "4e", 0.3058, 0.6214, 0.7349], ["F", "4e", 0.013, 0.5185, 0.7176], ["F", "4e", 0.0988, 0.735, 0.2129], ["F", "4e", 0.1423, 0.1, 0.5076], ["F", "4e", 0.2871, 0.5961, 0.5235], ["F", "4e", 0.3433, 0.6471, 0.9429], ["F", "4e", 0.4056, 0.2151, 0.7841], ["F", "4e", 0.4922, 0.0296, 0.2531]], "relaxed_in": "r²SCAN+U (U = 1.7 eV on Mn and 2.5 eV on Fe)", "starting_structure": "a measured one from the Crystallography Open Database", "slab": {"atoms": 80, "thickness_A": 22.0, "surface_cell": {"a": 5.51, "b": 9.16, "gamma": 94.5}}}, "values": {"surface_energy_J_per_m2": 0.64, "ionisation_energy_eV": 6.93, "electron_affinity_eV": 5.13, "ionisation_energy_hse06_eV": 7.65, "electron_affinity_hse06_eV": 4.79, "gap_at_face_eV": 1.8, "tensile_surface_stress_averaged_over_directions_N_per_m": 0.0, "outer_atoms_move_out_from_slab_middle_A": {"F": 0.47}, "moment_within_spheres_of_topmost_atoms_μB": {"Mn": 4.02, "Fe": 3.99}, "their_moment_within_spheres_in_the_crystal_μB": {"Mn": 4.2, "Fe": 4.04}}, "ground_state": {"method": "r²SCAN+U", "program": "dft", "energy_above_hull_meV_per_atom": 0, "magnetic_order": "ferrimagnetic"}, "notes_on_the_results": {"notes": ["Relaxing forms new Fe–F bonds of 2.04 Å in place of severed ones.", "It moves F atoms by up to 2.4 Å, so the values are of a face that has rearranged, and may no longer end as it was cut.", "The cut breaks 7.9 Ba–F (2.92 Å), 7.9 Mn–F (2.08 to 2.13 Å) and 4.0 Fe–F (1.95 Å) bonds per nm², for the two new faces together.", "Another cut of this face gives 0.63 J/m²."]}, "run_times": {"this_property": ["The learned potential PET-OMat, first guess at the structure, which DFT may not use (40 atoms): 9 s on 4 vCPUs (AMD EPYC).", "The learned potential PET-OMat, screening and relaxations of candidate slabs, 4 runs: from 3.1 min (at most 96 atoms, 1 face) to 16 min (at most 200 atoms, 10 faces) on 16 vCPUs (AMD EPYC), summing to 28 min.", "r²SCAN+U relaxation in a fixed cell, 8 runs (spin-polarised, cell with vacuum): from 42 s (40 atoms, 6 k-points, 7 steps) to 6.9 min (200 atoms, 4 k-points, 7 steps) on 16 vCPUs (AMD EPYC), summing to 19 min.", "r²SCAN+U single point, 15 runs (spin-polarised): from 16 s (40 atoms, 36 k-points) to 4.6 min (200 atoms, 4 k-points, cell with vacuum) on 16 vCPUs (AMD EPYC), summing to 19 min.", "r²SCAN+U single point with band energies, 5 runs (spin-polarised): from 19 s (40 atoms, 16 k-points, bands at 1 k-point) to 16 min (200 atoms, 4 k-points, bands at 12 k-points, cell with vacuum) on 16 vCPUs (AMD EPYC), summing to 30 min.", "HSE06 single point with band energies (40 atoms, 16 k-points, bands at 5 k-points, spin-polarised): 65 s on 32 vCPUs (AMD EPYC).", "HSE06 single point, 4 runs (spin-polarised, cell with vacuum): from 89 s (40 atoms, 6 k-points) to 7.7 min (120 atoms, 2 k-points) on 16 vCPUs (AMD EPYC), summing to 16 min.", "Together these used 31 vCPU-hours.", "These runs were for 4 cuts of its faces together."]}}